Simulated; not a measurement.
{"defect": "interstitial O", "place": "0.2 Å into the Si₀.₂₅Ge₀.₇₅ from interface 1, relaxed Si₀.₂₅Ge₀.₇₅(001) under SiO₂", "stack": "SiO₂ on relaxed Si₀.₂₅Ge₀.₇₅(001)", "series": ["interstitial O in a stack of SiO₂ on relaxed Si₀.₂₅Ge₀.₇₅(001), by its depth at interface 1, relaxed Si₀.₂₅Ge₀.₇₅(001) under SiO₂"], "model": "The clean cell has 212 atoms and is 11.2 × 11.2 Å in the plane. It repeats 18 Å of Si₀.₂₅Ge₀.₇₅ and 12 Å of amorphous SiO₂, with no vacuum. In the plane the Si₀.₂₅Ge₀.₇₅ has r²SCAN's lattice constant (a = 5.611 Å). The alloy is ordered, but its atoms that bond to the film's anions are all Si, and those that bear H are Ge. Its band edges are those of a 16-atom cell of another order, which in r²SCAN lay within 0.06 eV (about 10% of the gap) of the mean of six random 64-atom ones. The film is one small, fully bonded network of about 2.2 g/cm³, which stands in for the glass. The channel's atoms with one, two and three bonds to O number 5, 2 and 1 at interface 1, and 4, 3 and 2 at interface 2. The cell has the bonds of a model of SiO₂ on relaxed Si₀.₅Ge₀.₅(001). That is one of 48 networks that were annealed by switching bonds under a model of springs, with four H atoms on chosen sorts of site. The learned potential PET-MAD relaxed the lowest, and r²SCAN chose among eight for a low energy, a clean gap, a small field in the channel and a usual density. The cell was aged until 47 anneals and pushes with PET-MAD proposed nothing that r²SCAN put 0.01 eV lower. r²SCAN then relaxed its atoms and its period. A real interface has many local structures, and this is only one. The alloy's order has two planes of pure Ge and two of half Ge in turn, which a trend with depth will follow.", "method": "Plane-wave PAW DFT in our DFT code, with waves that fade out about a cutoff of 510 eV and end at 561, the one k-point (¼, ¼, ¼) and 0.01 eV of Gaussian smearing. The meta-GGA r²SCAN and the screened hybrid HSE06 each relaxed all the atoms, at a fixed lattice. The learned potential PET-MAD, which knows no charge, relaxed 76 starts near this site and proposed 16 forms. Rough neutral single points, and then the relaxed states' orbitals, suggested which charges could be stable with the Fermi level between about -1.6 and 2.5 eV on HSE06's scale below. No charge past ±4 was tried, nor past ±2 in a cell that differs from the clean one only by an O atom or an added H. r²SCAN relaxed the likeliest forms, and some that were built by rule, with the charge +1 or 0. In each charge that it held, it also relaxed any new form among the lowest two that another learned potential found from those forms and 32 or more distortions. That search had two rounds, whose starts and forms are counted together, repeats included. The second had more and other distortions, and handed up to twice as many forms to r²SCAN. HSE06 relaxed the lowest of them and further starts, with the charge +1 or 0. Each charge's lowest state was then solved again, in every functional, with a free spin and a search for lower electronic states. A charge counts only if it stays at the defect. Its periodic images are removed by this study's own solution of Komsa and Pasquarello's model, with a Gaussian charge and a fitted dipole between layers of calculated permittivity, lined up at the far atoms. As a check, HSE06 relaxed each state again in a cell of twice the area, without that search. A layer's band edges are calculated apart, in the same functional on a k-mesh, and lined up by the potential at its inner atoms. They are the bulk material's, and lack a thin layer's confinement, though a monolayer's are those of the lone sheet. A crystal's have r²SCAN's shift from spin–orbit coupling, which nothing else has, and a glass's lie in the tails of its bands. No energy has vibrations or temperature.", "known_errors": "Against 10 measured levels of dangling bonds at Si and SiC under SiO₂, HSE06 was 0.58 eV off on average (28% of the gap). That failed our check, as it did no better between like cases than predicting no change. On Si its +1/0 levels were on average 0.31 eV too low (28%), and its 0/−1 levels 0.13 eV too high (12%). On SiC those of a C adatom over a second-layer C, which may not be the measured centre, were 2.01 eV too high (62%). Against 46 measured levels of main-group defects in bulk crystals, placed in the middle of such stacks' channels, HSE06 gave a value for 43, and was 0.13 eV off on average (7% of the gap). That missed our marks, but beat predicting no change between like cases. Against 24 measured levels of transition metals placed likewise, HSE06 was 0.18 eV off on average (13% of the gap). That passed our check. Against 9 measured levels in insulators, which are less surely assigned, HSE06 gave a value for 7, and was 0.54 eV off on average (8% of the insulator's calculated gap), mostly too low. That missed our marks, but beat predicting no change between like cases. Against 36 measured valence offsets at insulators, HSE06 was 0.73 eV off on average (36% of their size), mostly too low. That missed our marks, but beat predicting no change between like cases. HSE06's isotropic hyperfine couplings were a median of 22% from 9 measured ones. That missed our marks, but beat predicting no change between like cases. This stack's HSE06 barrier for electrons from Si₀.₂₅Ge₀.₇₅ into amorphous SiO₂, as a mean over its interfaces, is 0.81 eV (26%) under one laboratory's measurement. A 4×4 k-mesh moved r²SCAN's formation energies of seven defects by up to 0.03 eV (about 1%) in a stack on Si that is 12 Å wide, and a Si vacancy's by 0.18 eV (about 5%) in one of 11 Å. The search for forms had one round unless the method says two, and it can miss a lower one, above all in a glass. After one round, a harder search put some charge over 0.1 eV lower in r²SCAN in 18 of 70 random defects, by 0.55 eV on average (19% of those formation energies) and up to 1.3. After two, a third round did so in 8 of 50 others, by 0.47 eV on average (23% of those formation energies) and up to 1.0. A state with fewer than two unpaired electrons had our DFT code's light search for lower electronic states, and its standard one lowered none of 180 such states. In 139 defects, VASP's r²SCAN levels on the same structures differed by 0.02 eV on average (0.8% of the first layer's HSE06 gap).", "notes": ["In HSE06's charge 0 the added atom has displaced one of the stack's own, which leaves O179 as the interstitial. ", "None of the other charges that were tried gave HSE06 a deep level in that range. This cell can't show a shallow level.", "The defect may have further levels in its own layer's wider gap, since a charge whose orbital lies in the bands of Si₀.₂₅Ge₀.₇₅ can't be kept on it here."], "conventions": "Edges, levels and orbitals count from each functional's own valence edge of Si₀.₂₅Ge₀.₇₅, where that layer comes nearest to the defect. A formation energy has the Fermi level there, and exchanges atoms with O₂ molecules. Atoms keep their numbers in the clean stack. The near atoms' places count from the defect's centre, with z across the layers. Each is at its periodic image nearest that, so a bond may cross the cell's edge. An IAO charge is an atom's charge in our DFT code's intrinsic atomic orbitals.", "band_edges_eV": {"HSE06": {"Si₀.₂₅Ge₀.₇₅": {"valence": 0.0, "conduction": 0.83}, "amorphous SiO₂": {"valence": -4.35, "conduction": 3.12}}, "HISS": {"Si₀.₂₅Ge₀.₇₅": {"valence": 0.0, "conduction": 1.11}, "amorphous SiO₂": {"valence": -4.91, "conduction": 3.63}}, "TASK": {"Si₀.₂₅Ge₀.₇₅": {"valence": 0.0, "conduction": 0.82}, "amorphous SiO₂": {"valence": -4.1, "conduction": 4.4}}, "r²SCAN": {"Si₀.₂₅Ge₀.₇₅": {"valence": 0.0, "conduction": 0.48}, "amorphous SiO₂": {"valence": -3.72, "conduction": 2.65}}, "G₀W₀ from HSE06, in the bulk crystal, on HSE06's scale, with no like correction to the defect's levels": {"known_error": "G₀W₀'s edges aren't shown to be better than the hybrids'. It has no vertex terms or vibrations, its gap of Si is 1.41 eV, or 26% over the 1.12 measured at room temperature, and a start from r²SCAN made seven crystals' gaps 6 to 15% narrower.", "Si₀.₂₅Ge₀.₇₅": {"valence": -0.53, "conduction": 0.48}}}, "lowest held charges as the Fermi level rises through the gap of Si₀.₂₅Ge₀.₇₅": {"HSE06": ["0"], "HISS": ["0"], "TASK": ["0"], "r²SCAN": ["0"]}, "charge_states": [{"charge": "0", "formation_energy_eV": {"HSE06": -4.35, "HISS": -4.67, "r²SCAN": -4.55}, "in_HSE06": {"net_spin_moment_mu_B": 0, "atoms": [{"atom": "O213", "bonds_angstrom": {"Si128": 1.611, "Si119": 1.614}, "bond_angles_degrees": [136.4], "iao_charge": -0.92}, {"atom": "Si98", "bonds_angstrom": {"O179": 1.631, "O189": 1.65, "Ge95": 2.396, "Si90": 2.396}, "bond_angles_degrees": [97.0, 107.0, 107.4, 112.0, 114.2, 118.5], "iao_charge": 1.05, "iao_charge_in_the_clean_stack": 0.51}, {"atom": "Si128", "bonds_angstrom": {"O213": 1.611, "O179": 1.619, "O183": 1.624, "Si101": 2.31}, "bond_angles_degrees": [105.3, 106.3, 107.4, 109.2, 112.7, 115.4], "iao_charge": 1.41, "iao_charge_in_the_clean_stack": 0.97}, {"atom": "Si119", "bonds_angstrom": {"O171": 1.599, "O213": 1.614, "O150": 1.616, "O193": 1.617}, "bond_angles_degrees": [103.1, 109.6, 110.4, 110.6, 111.0, 111.8], "iao_charge": 1.84, "iao_charge_in_the_clean_stack": 1.84}, {"atom": "O179", "bonds_angstrom": {"Si128": 1.619, "Si98": 1.631}, "bond_angles_degrees": [142.1], "iao_charge": -0.92, "iao_charge_in_the_clean_stack": -0.92}], "new_bonds_angstrom": {"Si98–O179": 1.63, "Si119–O213": 1.61, "Si128–O213": 1.61}, "broken_bonds_angstrom": {"Si98–Si128": 3.07, "Si119–O179": 3.28}, "largest_move_of_a_host_atom_angstrom": {"within 5 Å": 2.07, "beyond": 0.22}, "included_correction_for_periodic_images_eV": 0.0, "near_atoms_angstrom": {"O213": [0.0, 0.0, 0.0], "Si128": [-0.56, -0.37, -1.47], "Si119": [0.45, 1.34, 0.78], "O171": [0.74, 0.82, 2.26], "O179": [-0.98, 1.04, -2.15], "O183": [-1.9, -1.26, -1.32], "O150": [1.8, 1.93, 0.11], "O193": [-0.73, 2.45, 0.75], "Si101": [0.98, -1.31, -2.91], "Si117": [-3.35, -1.16, -0.59], "O212": [2.25, -1.99, -2.09], "O165": [-3.16, -1.73, 0.89], "Si140": [0.33, 0.31, 3.73], "Si105": [2.54, 2.69, -1.12], "O155": [-3.86, 0.35, -0.52], "O151": [1.46, -3.64, -0.27], "O167": [-1.04, -0.54, 3.78], "Si98": [-2.17, 1.73, -3.03], "O189": [-3.2, 2.45, -1.96], "Ge95": [-0.78, 3.26, -4.24], "Si90": [-3.44, 0.12, -4.27]}}, "change of HSE06's formation energy in a cell of twice the area, eV": 0.01, "higher_forms_without_the_electronic_search": {"r²SCAN": [{"eV_higher": 0.43, "net_spin_moment_mu_B": 0, "new_bonds_angstrom": {"Si101–O213": 1.62, "Si128–O213": 1.6}, "broken_bonds_angstrom": {"Si101–Si128": 3.04}}, {"eV_higher": 0.65, "net_spin_moment_mu_B": 0, "new_bonds_angstrom": {"Si98–O179": 1.64, "Si101–O213": 1.63, "Si119–Si128": 2.31, "Si128–O213": 1.61}, "broken_bonds_angstrom": {"Si98–Si128": 3.01, "Si101–Si128": 2.96, "Si119–O179": 3.14}}, {"eV_higher": 0.92, "net_spin_moment_mu_B": 0, "new_bonds_angstrom": {"Si98–O179": 1.64, "Si101–O183": 1.63, "Si117–Si128": 2.34, "Si119–O213": 1.61, "Si128–O213": 1.61}, "broken_bonds_angstrom": {"Si98–Si128": 3.03, "Si101–Si128": 3.03, "Si117–O183": 3.48, "Si119–O179": 3.34}}]}}], "to_add_to_HSE06's_formation_energies_eV": {"with O from amorphous SiO₂ that is in equilibrium with the element Si": 4.29}, "charges_tried_and_not_held": {"HSE06": {"+1": "a hole lay in the stack's own filled states, wholly or in part"}, "r²SCAN": {"+1": "a hole lay in the stack's own filled states, wholly or in part"}}, "agreement_of_the_functionals": {"formation_energies_of_one_sign": "1 of 1"}, "run_times": ["r²SCAN relaxation in our DFT code (212 atoms): 55 s on 16 vCPUs (AMD EPYC).", "search of the defect's forms with the learned potential PET-MAD, 2 runs (213 atoms): 287 to 399 s each on 16 vCPUs (AMD EPYC).", "r²SCAN single point with a search for lower states in our DFT code (212 atoms): 140 s on 16 vCPUs (AMD EPYC).", "r²SCAN rough single points on the proposed forms in our DFT code, 3 runs (213 atoms): 133 to 162 s each on 16 vCPUs (AMD EPYC 9755, Intel Xeon 6975P-C).", "r²SCAN relaxation in our DFT code, 9 runs (212 to 213 atoms): 11 to 24 s each on one H100.", "relaxations with a learned potential, and not DFT, 2 runs (213 atoms): 7 to 8 s each on one shared H100.", "r²SCAN single point with a search for lower states in our DFT code (213 atoms): 16 s on one H100.", "HSE06 relaxation in our DFT code (212 atoms): 328 s on 16 vCPUs (AMD EPYC).", "HSE06 single point with a search for lower states in our DFT code (212 atoms): 38 s on one H200.", "HSE06 relaxation in our DFT code, 3 runs (213 to 425 atoms): 19 to 43 s each on one H100.", "HSE06 single point with a search for lower states in our DFT code (213 atoms): 38 s on one H100.", "HISS single point with a search for lower states in our DFT code, 2 runs (212 to 213 atoms): 58 to 64 s each on one H100.", "TASK single point with a search for lower states in our DFT code (213 atoms): 12 s on one H100.", "TASK single point with a search for lower states in our DFT code (212 atoms): 139 s on 16 vCPUs (AMD EPYC).", "HSE06 relaxation in our DFT code (424 atoms): 44 s on one H200."]}